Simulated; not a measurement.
{"what": "The passage of one Na atom through graphene with a six-atom hole (one ring) whose 6 rim atoms each carry one H.", "series": ["Metals through graphene with a six-atom hole (one ring) whose 6 rim atoms each carry one H (the metal changes)", "Na through openings in graphene (the opening changes)", "Na through sheets with a six-atom hole (one ring) whose 6 rim atoms each carry one H (the sheet changes)"], "method": "Plane-wave PAW DFT in our DFT code, with a smooth cutoff about 510 eV, Gaussian smearing of 0.05 eV, a dipole correction and a search for lower electronic states at each minimum and top. Structures, and every value that names no other method, are from r²SCAN+rVV10 on a shifted 2×2 k-mesh, at its own lattice constant. The values of HSE06+rVV10, rev-vdW-DF2, RPBE are single points at those structures, and not their own minima or saddles. HSE06's rVV10 has our DFT code's own fitted damping. RPBE has no dispersion. Each value under energies includes the change that r²SCAN+rVV10 gave on a shifted 4×4 k-mesh. The periodic cell is neutral, with one guest, and the sheet free-standing, with no substrate, metal film or field. Energies are static, with no zero-point or thermal terms, and with collinear spin and no spin–orbit coupling.", "search": "The learned potential PET-MAD-S 1.6 proposed the structures: it dropped the atom on up to ten spots of each face (or of one, where they're alike) and put it at 16 random places in the sheet, all within 3.4 Å of the defect's middle, and relaxed 10 ways through, of which 1 had its minima relaxed in DFT. The minima and tops given here were then relaxed in r²SCAN+rVV10, with every atom free and the cell fixed, the tops by a climbing elastic band. The atom was also dropped into the widest channel in r²SCAN+rVV10 itself. The path is the lowest over all those hops, which may be joined through copies by symmetry. Hops that looked far lower than the highest weren't climbed. No path was tried on which the atom stays behind in place of one of the sheet's, so a lower route may exist. The landings and the path were chosen on the coarser k-mesh. In choosing the deepest minimum, one more within 0.15 eV of the lowest was also compared on the finer one.", "lab_check": "The barriers are unchecked, as we found no measured one for a metal's passage through a known opening. Against related measurements, mostly on supported sheets or bulk crystals, r²SCAN+rVV10 missed two of our marks. Taking a top under the free atom's energy plus 0.3 eV as passable, it gave 4 of 5 reported outcomes (3 of them inferred with DFT's help), but not the only one that was blocked, Au at bilayer silica. For K on graphene it gave a binding 46% (0.46 eV) stronger, and a height just over 7% lower, than those on graphite, against marks of 25% and 7%. It met our marks on 6 bond lengths in graphene's holes (1.2% off on average; 4 are EXAFS fits of N-doped carbon powders) and on adatoms' sites and magnetism (5 of 6 right, but not Co's site).", "known_errors": "The search can miss a lower path or minimum. A second one, with other random starts and twice the effort, moved 5 of 58 random cases' barriers by over 0.1 eV: one down by 0.4 eV (53%), and four up by 8 to 14%. Another learned potential led DFT to a barrier over 0.1 eV lower in 2 of 27 (by 4 to 5%), and to such a deeper minimum in 1 of 28 (by 7% of its binding). Cells about twice as large moved 10 barriers by 0.05 eV on average (1.5% of their mean, but 45% of the smallest), and their binding energies by up to 7%, though the cases that depend most on the k-mesh weren't among them. In 4 cases VASP, on the same structures, differed by up to 0.02 eV in the barrier (at most 8%) and up to 0.13 eV in the binding energy (29% of that one).", "definitions": "A minimum counts if the guest has pulled none of the sheet's atoms from its place and lies within 4.2 Å of the defect's axis, or else only where no other was found. A landing is the lowest such one that an atom dropped from that side relaxed into, which can lie within the sheet, or at which the proposed paths stopped at over 0.5 Å from the middle on that side, if the way from there has the same top. A barrier is the path's top over that landing, so it leaves out the energy to get away again afterwards. The binding energy is the free atom's and the empty sheet's, less that of the deepest minimum that counts, which needn't lie on the path. A height is over the sheet's middle plane, as that lies about the atom. The solid metal is bcc Na.", "empty_sheet": {"cell": "C66H6", "unstrained_lattice_constant_A": 2.455, "faces_are_alike": true, "widest_straight_channel_radius_to_the_nuclei_A": 1.82, "buckling_A": 0.02, "cell_moment_muB": {"r²SCAN+rVV10": 0.0, "HSE06+rVV10": 0.0, "rev-vdW-DF2": 0.0, "RPBE": 0.0}, "work_function_of_the_upper_face_eV": 4.26, "about": "This is the lowest form that was found from starts near the plain cut. One whose atoms have hopped to other sites could be lower.", "largest_move_as_the_opening_relaxed_A": 0.13}, "free_atom_moment_muB": {"r²SCAN+rVV10": 1.0, "HSE06+rVV10": 1.0, "rev-vdW-DF2": 1.0, "RPBE": 1.0}, "energies": {"barrier_from_above_eV": {"r²SCAN+rVV10": 1.06, "HSE06+rVV10": 1.21, "rev-vdW-DF2": 1.0, "RPBE": 0.91}, "binding_energy_eV": {"r²SCAN+rVV10": 0.78, "HSE06+rVV10": 0.62, "rev-vdW-DF2": 0.63, "RPBE": 0.38}, "top_over_the_free_atom_eV": {"r²SCAN+rVV10": 0.29, "HSE06+rVV10": 0.59, "rev-vdW-DF2": 0.38, "RPBE": 0.53}, "deepest_minimum_over_the_solid_metal_eV": {"r²SCAN+rVV10": 0.36}, "top_over_the_solid_metal_eV": {"r²SCAN+rVV10": 1.42}, "deepest_minimum_over_an_adatom_on_the_perfect_sheet_eV": {"r²SCAN+rVV10": 0.15, "HSE06+rVV10": 0.18, "rev-vdW-DF2": 0.08, "RPBE": 0.06}, "top_over_an_adatom_on_the_perfect_sheet_eV": {"r²SCAN+rVV10": 1.21, "HSE06+rVV10": 1.38, "rev-vdW-DF2": 1.09, "RPBE": 0.97}}, "agreement": {"barrier_from_above": "The 4 functionals span 0.30 eV (28% of r²SCAN+rVV10's value), and agree on the sign.", "binding_energy": "The 4 functionals span 0.40 eV (51% of r²SCAN+rVV10's value), and agree on the sign.", "top_over_the_free_atom": "The 4 functionals span 0.30 eV (103% of r²SCAN+rVV10's value), and agree on the sign."}, "rates": {"about": "log₁₀ of the passages a second of an atom at the upper landing, by Arrhenius's law with an assumed, and not calculated, attempt frequency of 10¹³ per second. It leaves out getting away on the far side, and the atom's leaving by easier ways.", "at_100_C": {"r²SCAN+rVV10": -1.3, "HSE06+rVV10": -3.3, "rev-vdW-DF2": -0.5, "RPBE": 0.7, "spread_in_decades": 4.1}, "at_400_C": {"r²SCAN+rVV10": 5.1, "HSE06+rVV10": 3.9, "rev-vdW-DF2": 5.5, "RPBE": 6.2, "spread_in_decades": 2.2}}, "landing_from_above": {"height_A": 2.1, "nearest_neighbours_A": {"C": [2.54, 2.54, 2.59, 2.59]}, "guest_hirshfeld_moment_muB": 0.0, "guest_bader_charge_e": 0.91, "largest_move_of_a_sheet_atom_A": 0.39, "cell_moment_muB": {"r²SCAN+rVV10": 0.0, "HSE06+rVV10": 0.0, "rev-vdW-DF2": 0.0, "RPBE": 0.0}, "work_function_of_the_upper_face_eV": 2.69}, "top_of_the_path": {"height_A": 0.0, "nearest_neighbours_A": {"H": [2.04, 2.05, 2.05, 2.05, 2.15, 2.15]}, "guest_hirshfeld_moment_muB": 0.0, "guest_bader_charge_e": 0.89, "largest_move_of_a_sheet_atom_A": 1.0, "cell_moment_muB": {"r²SCAN+rVV10": 0.0, "HSE06+rVV10": 0.98, "rev-vdW-DF2": 0.0, "RPBE": 0.0}, "about_the_moments": "On so coarse a k-mesh a hybrid can give a sheet with little or no gap a false moment.", "work_function_of_the_upper_face_eV": 3.51, "energy_of_bending_the_sheet_alone_eV": 0.62}, "path": {"about": "From above to below, in r²SCAN+rVV10, without the finer mesh. Energies count from the landing from above, and the images' include the smearing's entropy.", "steps": [{"minimum_eV": 0.0, "height_A": 2.1, "nearest_neighbours_A": {"C": [2.54, 2.54, 2.59, 2.59]}}, {"hop": "climbed", "top_eV": 1.16, "images_height_A": [2.1, 2.05, 2.05, 1.33, 0.0, -1.63, -2.05, -2.1, -2.1], "images_eV": [0.0, 0.16, 0.06, 0.48, 1.14, 0.33, 0.06, 0.15, 0.0], "images_cell_moment_muB": [0, 0, 0, 0, 0, 0, 0, 0, 0], "its_dips_relaxed": [{"minimum_eV": 0.05, "height_A": 2.1, "nearest_neighbours_A": {"C": [2.53, 2.55, 2.58, 2.62]}}, {"minimum_eV": 0.05, "height_A": -2.09, "nearest_neighbours_A": {"C": [2.54, 2.55, 2.58, 2.61]}}]}, {"minimum_eV": 0.0, "height_A": -2.1, "nearest_neighbours_A": {"C": [2.54, 2.54, 2.59, 2.59]}}], "crosses_this_far_from_the_axis_A": 0.0}, "structures": {"about": "Cartesian positions in Å, from r²SCAN+rVV10, of the guest and of 24 of the sheet's atoms about its way.", "cell": [[14.728, 0.0, 0.0], [-7.364, 12.755, 0.0], [0.0, 0.0, 14.0]], "empty": ["C -1.22 3.55 0.00", "C 0.00 2.89 -0.01", "C 2.47 -2.83 0.00", "C 2.51 -1.45 0.00", "C 2.51 1.45 -0.01", "C 3.69 0.72 0.00", "C 1.22 3.55 -0.01", "C 2.47 2.83 -0.01", "C 3.69 -0.72 0.00", "C -3.69 0.72 0.00", "C -2.47 -2.83 0.01", "C -1.22 -3.55 0.01", "C -3.69 -0.72 0.00", "C -2.51 -1.45 0.01", "C -2.50 1.45 0.00", "C -2.47 2.83 0.00", "C 0.00 -2.89 0.01", "C 1.22 -3.55 0.00", "H -1.57 -0.91 0.01", "H -1.57 0.91 0.00", "H 0.00 1.82 -0.01", "H 1.57 0.91 -0.01", "H 1.57 -0.91 0.00", "H 0.00 -1.82 0.01"], "landing_from_above": ["Na -2.56 0.01 1.96", "C -1.22 3.56 -0.03", "C 0.00 2.89 0.00", "C 2.47 -2.83 0.08", "C 2.51 -1.45 0.10", "C 2.51 1.45 0.10", "C 3.69 0.72 0.09", "C 1.22 3.55 0.05", "C 2.47 2.83 0.07", "C 3.69 -0.72 0.09", "C -3.70 0.72 -0.20", "C -2.46 -2.84 -0.08", "C -1.22 -3.56 -0.02", "C -3.70 -0.72 -0.20", "C -2.50 -1.45 -0.19", "C -2.50 1.45 -0.20", "C -2.46 2.84 -0.09", "C 0.00 -2.89 0.01", "C 1.22 -3.55 0.05", "H -1.57 -0.92 -0.38", "H -1.57 0.92 -0.39", "H 0.00 1.82 -0.02", "H 1.57 0.91 0.11", "H 1.57 -0.91 0.11", "H 0.00 -1.82 -0.01"], "top_of_the_path": ["Na 0.00 0.00 0.00", "C -1.22 3.56 -0.37", "C 0.02 2.92 -0.38", "C 2.47 -2.85 0.48", "C 2.54 -1.47 0.66", "C 2.52 1.48 0.37", "C 3.69 0.73 0.37", "C 1.23 3.56 -0.10", "C 2.47 2.84 0.09", "C 3.70 -0.72 0.48", "C -3.70 0.72 -0.47", "C -2.47 -2.84 -0.09", "C -1.23 -3.56 0.10", "C -3.69 -0.73 -0.37", "C -2.52 -1.48 -0.37", "C -2.54 1.47 -0.65", "C -2.47 2.85 -0.47", "C -0.02 -2.92 0.38", "C 1.22 -3.56 0.37", "H -1.61 -1.03 -0.74", "H -1.65 0.95 -0.99", "H 0.08 1.90 -0.74", "H 1.61 1.03 0.74", "H 1.65 -0.95 1.00", "H -0.09 -1.91 0.75"]}, "run_times": ["relaxation with r²SCAN+rVV10 in our DFT code (2 atoms): 4 s on 8 vCPUs (AMD EPYC).", "starting structures, relaxed by the learned potential PET-MAD-S 1.6 (72 atoms): 65 s on 4 vCPUs (AMD EPYC).", "r²SCAN+rVV10 relaxations in our DFT code, with searches for lower electronic states, 11 runs (72 to 73 atoms): 57 to 381 s each on 16 vCPUs (AMD EPYC, Intel Xeon).", "a search for resting places and paths, by the learned potential PET-MAD-S 1.6 (73 atoms): 469 s on 8 vCPUs (AMD EPYC).", "r²SCAN+rVV10 climbing elastic band in our DFT code, with a search for lower electronic states at its top (73 atoms): 523 s on 16 vCPUs (AMD EPYC).", "single points in our DFT code, with searches for lower electronic states, by r²SCAN+rVV10, rev-vdW-DF2, RPBE, 5 runs (1 to 73 atoms): 56 to 553 s each on 16 vCPUs (AMD EPYC, Intel Xeon 6975P-C).", "HSE06+rVV10 single point in our DFT code, started from r²SCAN+rVV10's, with searches for lower electronic states, 4 runs (1 to 73 atoms): 15 to 43 s each on one H200.", "single points in our DFT code, with searches for lower electronic states, by r²SCAN+rVV10 (72 atoms): 70 s on 16 vCPUs (AMD EPYC).", "r²SCAN+rVV10 relaxation of the solid metal in our DFT code (1 atoms): 18 s on 8 vCPUs (AMD EPYC)."]}